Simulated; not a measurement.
{"formula": "ZnMoO4", "space_group": "C2/c", "property": "Seebeck coefficient against doping and temperature", "of": {"carriers": "holes"}, "method": {"name": "Boltzmann equation at a constant relaxation time, on HSE06's bands with spin–orbit coupling", "program": "The DFT code and BoltzTraP2 26.3.1", "known_error": "In our only tests with gaps over 1 eV in r²SCAN, on three oxides and TiCoSb, whose gaps reach 2.2 eV, it fell short of all 14 measured coefficients, typically by a third. Our tests had bands that were fitted to HSE06's levels at fewer k-points."}, "notes": ["Each mass is that of one parabolic band with as many holes and the same conductivity or Seebeck coefficient.", "The values without an axis are for grains of all orientations side by side. In so low a symmetry the axes are the conductivity's principal ones, which are found anew at each doping and temperature.", "While one sign of carrier conducts, the coefficient depends on how the relaxation time changes with energy, and not on its length. The second set of values has scattering in proportion to the density of states, which in doped crystals missed measurements by more, nearly always falling short, and sometimes had the wrong sign.", "Doping only moves the Fermi level in the static crystal's bands, which is crude at 10²¹ per cm³. Phonon drag and polarons are left out, and whether the crystal can be so doped or so heated isn't calculated.", "The remaining notes are on the crystal's structure and ground state.", "The gap in r²SCAN+rVV10 is typically 20 to 30% too narrow, by our tests."], "caution": "Some of these results are doubtful; see the notes after them.", "structure": {"cell": {"a": 6.372, "b": 12.316, "c": 4.742, "beta": 131.13}, "sites": [["Zn", "4e", 0, 0.1084, 0.25], ["Mo", "4e", 0, 0.5959, 0.25], ["O", "8f", 0.2309, 0.4558, 0.2437], ["O", "8f", 0.2248, 0.3205, 0.7548]], "relaxed_in": "r²SCAN+rVV10", "starting_structure": "a calculated one from the Alexandria database"}, "values": {"net_doping_per_cm3": [1e+18, 1e+19, 1e+20, 1e+21], "seebeck_coefficient_microvolt_per_K": {"300 K": [649, 451, 259, 113], "600 K": [775, 577, 381, 200], "900 K": [838, 640, 442, 250]}, "seebeck_coefficient_with_scattering_by_density_of_states_microvolt_per_K": {"300 K": [584, 386, 193, 21], "600 K": [686, 488, 291, 104], "900 K": [753, 555, 357, 165]}, "seebeck_coefficient_by_axis_microvolt_per_K": {"best conducting": {"300 K": [649, 451, 259, 112], "600 K": [773, 575, 379, 197], "900 K": [834, 636, 438, 246]}, "second": {"300 K": [651, 453, 261, 112], "600 K": [776, 578, 382, 201], "900 K": [840, 641, 444, 252]}, "third": {"300 K": [643, 445, 253, 118], "600 K": [783, 585, 389, 212], "900 K": [858, 659, 462, 272]}}, "conductivity_over_relaxation_time_1e18_per_ohm_m_s": {"300 K": [0.016, 0.16, 1.5, 12], "600 K": [0.0093, 0.093, 0.91, 7.8], "900 K": [0.0063, 0.063, 0.62, 5.8]}, "conductivity_over_relaxation_time_by_axis_1e18_per_ohm_m_s": {"best conducting": {"300 K": [0.025, 0.25, 2.5, 19], "600 K": [0.015, 0.15, 1.5, 12], "900 K": [0.0099, 0.099, 0.98, 9.0]}, "second": {"300 K": [0.018, 0.18, 1.7, 13], "600 K": [0.011, 0.11, 1.0, 8.9], "900 K": [0.0073, 0.072, 0.72, 6.6]}, "third": {"300 K": [0.0042, 0.042, 0.4, 2.9], "600 K": [0.0025, 0.025, 0.24, 2.1], "900 K": [0.0018, 0.018, 0.18, 1.6]}}, "fermi_level_below_the_valence_band_top_eV": {"300 K": [-0.13, -0.07, -0.01, 0.08], "600 K": [-0.34, -0.22, -0.1, 0.03], "900 K": [-0.58, -0.4, -0.22, -0.04]}, "conductivity_mass_in_electron_masses": {"300 K": [1.8, 1.8, 1.8, 2.4], "600 K": [3.0, 3.0, 3.1, 3.6], "900 K": [4.5, 4.5, 4.5, 4.9]}, "seebeck_mass_in_electron_masses": {"300 K": [3.3, 3.3, 3.4, 4.2], "600 K": [4.4, 4.4, 4.5, 4.8], "900 K": [4.8, 4.8, 4.8, 4.9]}, "highest_power_factor_over_relaxation_time_1e10_W_per_m_K2_s": {"300 K": 15, "600 K": 31, "900 K": 36}, "doping_at_that_power_factor_per_cm3": {"300 K": 9e+20, "600 K": 1e+21, "900 K": 1e+21}, "seebeck_coefficient_at_that_power_factor_microvolt_per_K": {"300 K": 118, "600 K": 200, "900 K": 250}, "gap_of_these_bands_eV": 4.08}, "ground_state": {"method": "r²SCAN+rVV10", "program": "dft", "energy_above_hull_meV_per_atom": 49, "magnetic_order": "none"}, "notes_on_the_results": {"notes": ["HSE06's levels were calculated at every k-point. A rough fit to them, from r²SCAN's bands, served only to choose the first of those k-points.", "The bands have a gap of 4.08 eV, against a gap of 2.97 eV in r²SCAN with spin–orbit coupling.", "Within 0.3 eV of their top, the valence bands have maxima at a point near k = (0.58, 0.99, −0.38) (2 valleys), at a point near k = (0, 1, 0.08) (2 valleys, 0.12 eV lower) and at the zone-boundary point k = (0, 1, 0) (one valley, 0.18 eV lower). Here k is in the reciprocal axes of the conventional cell. Valleys with a barrier of under 15 meV between them count as one. Where two bands cross, the interpolation can make the crossing look like a valley.", "The sums count the calculated bands' states within 1.2 eV of the band edges, with BoltzTraP2's limit on the Fermi function's argument (fd._FD_XMAX) set to 60. For the second set, our script finds the mean squared velocity at each energy in bins of 0.005 meV, on up to eight randomly shifted k-meshes.", "BoltzTraP2 interpolated the bands from 263 k-points that symmetry leaves distinct, and misses further points near the edges by about 2 meV. As a check, the sums were repeated with those further points in the interpolation, with other random shifts. That changes the given tables of Seebeck coefficients and conductivities by 2% or less, with a coefficient's size taken as at least 86 μV/K and at most 500.", "The highest power factor is sought among the dopings of 10¹⁷ to 10²¹ per cm³ that give the coefficient the carriers' own sign, and leave the Fermi level within 0.5 eV of the gap. At 600 and 900 K it is still rising at one of those limits.", "The remaining notes are on the crystal's structure and ground state.", "The crystal lies 49 meV per atom above another structure of this formula, one from the Materials Project in space group P2/c.", "Another structure of this formula, a measured one (COD 1528282) in space group P-1, lies 12 meV per atom below the crystal."]}, "run_times": {"this_property": ["r²SCAN single point, 2 runs (12 atoms): 7 s (75 k-points) and 13 s (252 k-points) on 4 vCPUs (AMD EPYC).", "r²SCAN single point with band energies (12 atoms, 75 k-points, bands at 142 k-points): 6 s on 16 vCPUs (AMD EPYC).", "r²SCAN single point with band energies, 2 runs (12 atoms, 75 k-points): 7 s (bands at 15 k-points) and 8 s (bands at 20 k-points) on 4 vCPUs (AMD EPYC).", "r²SCAN+SOC single point with band energies, 5 runs (12 atoms, 75 k-points): from 10 s (bands at 8 k-points) to 47 s (bands at 117 k-points) on 16 vCPUs (Intel Xeon), summing to 2.4 min.", "Gaussian-process model of a hybrid's correction to the bands, 4 runs: 2 s each on 4 vCPUs (AMD EPYC), summing to 8 s.", "HSE06+SOC single point with band energies, 3 runs (12 atoms, 32 k-points, light settings): from 39 s (bands at 18 k-points) to 88 s (bands at 14 k-points) on 16 vCPUs, summing to 3.6 min.", "HSE06+SOC single point with band energies, 2 runs (12 atoms, 32 k-points, light settings): 6.9 min (bands at 156 k-points) and 13 min (bands at 155 k-points) on 16 vCPUs (Intel Xeon).", "BoltzTraP2, band interpolation and Boltzmann transport, 2 runs (12 atoms, 13 bands): 42 s (263 irreducible k-points) and 47 s (303 irreducible k-points) on 4 vCPUs (Intel Xeon).", "BoltzTraP2, band interpolation and search for valleys (12 atoms, 13 bands, 263 irreducible k-points): 5 s on 4 vCPUs (Intel Xeon).", "Together these used 7.1 vCPU-hours."]}}